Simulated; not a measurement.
{"formula": "KH2PO4", "space_group": "Cc", "property": "band gap", "method": {"name": "HSE06, without phonons or spin–orbit coupling, but for the values that name the coupling", "program": "dft"}, "notes": ["The remaining notes are on the crystal's structure and ground state.", "A real form can lie above another if it is made at high pressure or temperature. DFT can also misrank two forms, as r²SCAN puts rutile above anatase, and hcp Co above bcc."], "structure": {"cell": {"a": 12.361, "b": 8.972, "c": 14.081, "beta": 91.83}, "sites": [["K", "4a", 0, 0.1073, 0], ["K", "4a", 0.0032, 0.3934, 0.4785], ["K", "4a", 0.2346, 0.3731, 0.2387], ["K", "4a", 0.2353, 0.1131, 0.7292], ["H", "4a", 0.1099, 0.1159, 0.3555], ["H", "4a", 0.122, 0.3517, 0.8678], ["H", "4a", 0.2407, 0.3862, 0.5598], ["H", "4a", 0.2603, 0.1251, 0.0385], ["H", "4a", 0.3634, 0.1361, 0.3754], ["H", "4a", 0.3728, 0.357, 0.8514], ["H", "4a", 0.4852, 0.3326, 0.18], ["H", "4a", 0.4962, 0.1252, 0.6646], ["P", "4a", 0.2474, 0.3597, 0.9833], ["P", "4a", 0.2477, 0.1625, 0.4916], ["P", "4a", 0.478, 0.0976, 0.2315], ["P", "4a", 0.4879, 0.3871, 0.7376], ["O", "4a", 0.0254, 0.2668, 0.6746], ["O", "4a", 0.0482, 0.2227, 0.1774], ["O", "4a", 0.0619, 0.4573, 0.8041], ["O", "4a", 0.0674, 0.0392, 0.3151], ["O", "4a", 0.1646, 0.2793, 0.9117], ["O", "4a", 0.1721, 0.2264, 0.4152], ["O", "4a", 0.1888, 0.4621, 0.0495], ["O", "4a", 0.2063, 0.0243, 0.5402], ["O", "4a", 0.2732, 0.2824, 0.571], ["O", "4a", 0.3013, 0.2247, 0.0381], ["O", "4a", 0.3341, 0.4399, 0.929], ["O", "4a", 0.3621, 0.1293, 0.4486], ["O", "4a", 0.37, 0.1401, 0.2719], ["O", "4a", 0.4029, 0.2951, 0.795], ["O", "4a", 0.435, 0.4854, 0.1838], ["O", "4a", 0.4576, 0.0256, 0.6534]], "relaxed_in": "r²SCAN", "starting_structure": "a calculated one from the Materials Project"}, "values": {"band_gap_eV": 7.2, "gap_type": "direct", "valence_top_at": "Γ", "conduction_bottom_at": "Γ", "least_direct_gap_eV": 7.2, "band_gap_with_spin_orbit_eV": 7.2}, "measured": ["Measured on KH2PO4 (tetragonal paraelectric, I-42d): band gap 7.6 eV.", "Measured on KH2PO4 (I-42d): band gap 6.95 eV (298 K).", "Measured on KH2PO4 (I-42d): band gap 7.0 eV (298 K).", "Measured on KH2PO4 (I-42d): optical gap 7.0 eV (approximate one-photon absorption edge)."], "ground_state": {"method": "r²SCAN", "program": "dft", "energy_above_hull_meV_per_atom": 6, "band_gap_eV": 6.07, "magnetic_order": "none"}, "notes_on_the_results": {"notes": ["Spin–orbit coupling doesn't change the gap in r²SCAN on this structure, and so is taken not to change HSE06's.", "The remaining notes are on the crystal's structure and ground state.", "The crystal lies 6 meV per atom above another structure of this formula, a measured one (COD 1008175) in space group Fdd2."], "on_the_method": {"known_error": "In our tests on 19 crystals other than halides to which it gave over 6 eV, HSE06 missed the measured gap, mostly an edge of absorption, by 0.65 eV on average, and was usually too narrow."}}, "run_times": {"this_property": ["HSE06 single point with band energies (64 atoms, 9 k-points, bands at 5 k-points): 73 s on 16 vCPUs (Intel Xeon).", "r²SCAN+SOC single point with band energies (64 atoms, 16 k-points, with a search for the band edges over many further k-points): 2.4 min on 16 vCPUs (AMD EPYC).", "Together these used 58 vCPU-minutes.", "Of these, the runs added for a study of the band edges with spin–orbit coupling (methods run: r²SCAN+SOC) used 38 vCPU-minutes.", "A calculation may also rest on runs that weren't added for it."]}}